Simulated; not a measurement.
{"formula": "Ba4PtSi3", "space_group": "Pmm2", "property": "optical response and colour of a metal", "method": {"name": "r²SCAN", "program": "dft", "known_error": "In our tests on 21 metals, its reflectance near 633 nm missed the measured one by 4 percentage points in the median, but by 19 to 28 in copper, TiN and AuAl₂, and in an earlier test by 38 in VN."}, "notes": ["The spectrum is that of independent particles, without local fields or spin–orbit coupling. The free electrons' damping isn't calculated, but taken as 0.1 eV. The transitions between bands are smeared by 0.1 eV, and their lifetimes, which would smooth peaks and dips, are left out.", "A reflectance is a flat surface's at normal incidence, and the colour is that of its mirror reflection in daylight. They and ε are means over polarisations. The film is free-standing and has that mean ε, and the sunlight is AM1.5G. The sphere is far smaller than the wavelength, and a value for a range is a mean over photon energy. The dip is the lowest clear local minimum from 390 to 750 nm, and its place is only rough.", "The lowest plasmon is taken as the first energy at which ε₁ rises through zero with an ε₂ under 2, or under 5 if that zero is sharp. The strongest peak of energy loss can lie far higher. Over 8 eV ε₁ often grazes zero, so the plasmon can be many eV wide, and another zero could have counted. Its energy hasn't been tested against measurement."], "values": {"unscreened_plasma_energy_of_free_electrons_eV": 2.04, "least_unscreened_plasma_energy_over_polarisations_eV": 0.66, "polarisation_of_plasmon_and_onset": "along a", "lowest_plasmon_eV": 10.1, "interband_onset_eV": null, "reflectance_percent": {"450 nm": 41, "550 nm": 40, "633 nm": 40, "650 nm": 40}, "permittivity_at_633_nm": {"ε1": 4.7, "ε2": 11}, "dip_in_reflectance": {"wavelength_nm": 480, "reflectance_percent": 39}, "interband_ε2": {"0.5 eV": 24, "0.75 eV": 22, "1 eV": 21, "1.25 eV": 13, "1.5 eV": 11, "2 eV": 11, "3 eV": 12, "5 eV": 5.7}, "colour_CIELAB": {"L*": 70, "a*": 2, "b*": -1, "C*": 2}, "sunlight_absorbed_by_an_opaque_piece_percent": 56, "daylight_through_a_10_nm_film_percent": 39, "width_of_hyperbolic_range_eV": 0.1, "absorption_of_a_small_sphere_in_water_um2_per_um3": {"400 to 700 nm": 16, "700 to 1350 nm": 7.1}, "mean_interband_ε2_from_800_to_2500_nm": 18}, "structure": {"cell": {"a": 4.28, "b": 5.059, "c": 11.71}, "sites": [["Ba", "1a", 0, 0, 0], ["Ba", "1b", 0, 0.5, 0.4944], ["Ba", "1c", 0.5, 0, 0.7132], ["Ba", "1d", 0.5, 0.5, 0.2106], ["Pt", "1a", 0, 0, 0.3068], ["Si", "1b", 0, 0.5, 0.797], ["Si", "1c", 0.5, 0, 0.396], ["Si", "1d", 0.5, 0.5, 0.9129]], "relaxed_in": "r²SCAN", "starting_structure": "a calculated one from the Alexandria database"}, "ground_state": {"method": "r²SCAN", "program": "dft", "energy_above_hull_meV_per_atom": 91, "magnetic_order": "none"}, "notes_on_the_results": {"notes": ["The free electrons' plasma energy is 2.04 eV (3.2 along a, 1.3 along b and 0.7 along c). The plasmon is given for light polarised along a, where the crystal conducts best. With the transitions between bands, the lowest plasmon lies at 10.10 eV, where that polarisation's ε₁ rises through zero and ε₂, with the free electrons' part, is 0.85.", "Up to 8 eV, the mean ε₂ of the transitions between bands has a local peak of 12 at 2.9 eV. For light polarised along a, the ε₂ of the transitions between bands is already over 1 at 0.3 eV, the lowest energy that is looked at, so no onset is given. A clear window, in which it stays under 1 just above the plasmon, is looked for only where the plasmon lies under 5 eV.", "At 633 nm, by axis, ε is −1.4 + 15i along a, 5.4 + 7.9i along b and 10 + 11i along c. Depending on the polarisation, it reflects 50% along a, 32% along b and 38% along c, a contrast of 19 points by the unrounded values.", "The absorption of a small sphere of it in water has no strong, clear peak between 0.5 and 5 eV, but rises to 80 μm² per μm³ by 5 eV. The sphere's plasmon needs ε₁ near −3.5 and a small ε₂.", "From 0.38 eV to 0.48 eV the crystal is hyperbolic: ε₁ is negative for one polarisation and positive for another, and in both larger in size than ε₂. The loss matters least at 0.44 eV, where ε is −68 + 63i along a, 12 + 24i along b and 17 + 7.1i along c. Its lower end is set by the negative ε₁, and just beyond it ε is −97 + 99i along a. Its upper end is set by the negative ε₁, and just beyond it ε is −50 + 51i along a."]}, "run_times": {"this_property": ["r²SCAN single point with independent-particle optics (8 atoms, 240 k-points, 120-point k-mesh for the optics, 130 bands, k·p interpolation between the k-points): 61 s on 4 vCPUs (AMD EPYC)."]}}